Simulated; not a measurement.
{"material": "amorphous Al₀.₅Zr₀.₅O₁.₅N₀.₁₇ on GaN", "family": "amorphous insulators on GaN and silicon carbide", "design": {"channel": "GaN", "host": "Zr", "guest": "Al", "share": 0.5, "nitrogen": 0.1}, "what": "one periodic stack of amorphous Al₀.₅Zr₀.₅O₁.₅N₀.₁₇ and GaN(0001), with two interfaces", "formula": "Al22Ga120Zr22H18N128O74", "method": "Quenched from the melt with the learned potential PET-MAD, and partly relaxed in r²SCAN with the channel's inner planes held. The barriers use this stack's line-up, HSE06 edges for the channel, and dielectric-dependent PBE0 edges for the vibrating glass. The channel is two mirrored halves, whose backs are capped with hydrogen and face each other across a gap.", "check_against_measurements": {"summary": "Barriers for holes were compared with 18 photoemission values from three groups, mostly of simple oxides on GaN. A change of insulator within one group's values was 0.63 eV off, against 1.03 eV for predicting no change, but among the metal oxides alone it was hardly better than predicting no change. Barriers for electrons failed the same check (1.6 eV off, no better than no change), and oxynitrides, the interface's own dipole and the other properties are unchecked.", "properties": {"barrier for holes": {"bar": "missed, with an error in a change of 0.63 eV, where 0.5 was allowed and predicting no change gives 1.03", "least_change_taken_as_resolved": "0.65 eV"}}, "failed": {"barrier for electrons": "an error in a change of 1.63 eV, against a bar of 0.50 and 1.60 for predicting no change"}}, "known_limit": "Against 12 measured cases on GaN and SiC, ten of this method's conduction edges were within about 0.8 eV, as often high as low. MgO's was about 3 eV too low, and that of an oxide of Al and Ti 1.5 eV too high. So a change in the barrier for electrons between insulators was no better than predicting none.", "caveats": ["By our own rule, a cell is partly crystallised if its cations' strongest Bragg peak is over half a perfect crystal's. Glassy ones have 0.15 to 0.4 of it, and some lie between.", "The hybrid's gaps of these glasses can miss those of real films by about 2 eV either way. Silica's is 9.9 eV against a measured 8.9 (Afanas'ev and Stesmans, 2000), and MgO's barriers on GaN are 2.3 eV for holes and 0.1 for electrons, against a measured 1.2 and 2.8 (Supardan and colleagues, 2019)."], "against_photoemission": "This very pair wasn't compared. In the check's Al₂O₃ on GaN, the insulator's conduction edge over the channel's valence edge is 0.13 eV above the median of 3 series of measurements (whose values span 0.8 eV), and the barrier for holes is within 0.1 eV of the median of 2 series of measurements (whose values span 0.8 eV). In the check's Al₀.₆₄Ti₀.₃₆O₁.₆₈ on GaN, the insulator's conduction edge over the channel's valence edge is 1.55 eV above one group's measured value, and the barrier for holes is 0.66 eV above one group's measured value. In the check's ZrO₂ on GaN, the insulator's conduction edge over the channel's valence edge is 0.32 eV below one group's measured value, and the barrier for holes is 0.75 eV above one group's measured value. Nitrogen moves the valence edge, and this design may miss by another amount.", "quench_ps": 13.8, "partly_crystallised": false, "strongest_bragg_peak_of_the_cations": 0.245, "barriers_ev": {"electrons": 2.014, "holes": 0.192}, "r2scan_gap_at_one_k_point_ev": 1.673, "largest_force_left_ev_angstrom": 0.09, "structure_from_learned_potential": {"lattice_angstrom": [[9.567, 5.524, 0.0], [-9.567, 5.524, 0.0], [0.0, 0.0, 46.07]], "sites_fractional": [["Ga", 0.0084, 0.4965, 0.6122], ["Ga", 0.167, 0.8271, 0.6052], ["Ga", 0.9999, 0.9997, 0.6067], ["Ga", 0.17, 0.3286, 0.6112], ["Ga", 0.3369, 0.6649, 0.6081], ["Ga", 0.3266, 0.1579, 0.6094], ["Ga", 0.5057, 0.4919, 0.6108], ["Ga", 0.6694, 0.829, 0.6086], ["Ga", 0.498, 0.9973, 0.6062], ["Ga", 0.666, 0.3274, 0.6061], ["Ga", 0.8353, 0.6615, 0.6092], ["Ga", 0.8302, 0.1602, 0.6078], ["N", 0.1684, 0.66, 0.5943], ["N", 0.3315, 0.9959, 0.5934], ["N", 0.1668, 0.1656, 0.5944], ["N", 0.3387, 0.4958, 0.5963], ["N", 0.5035, 0.832, 0.5951], ["N", 0.4958, 0.3236, 0.595], ["N", 0.6686, 0.6614, 0.5959], ["N", 0.8304, 0.9951, 0.5938], ["N", 0.6664, 0.1619, 0.5934], ["N", 0.8392, 0.4965, 0.5959], ["N", 0.9983, 0.8297, 0.595], ["N", 0.001, 0.3275, 0.5968], ["Ga", 0.1666, 0.6647, 0.5522], ["Ga", 0.3333, 0.0005, 0.5517], ["Ga", 0.1673, 0.1676, 0.5525], ["Ga", 0.3341, 0.4987, 0.5535], ["Ga", 0.5005, 0.8329, 0.5524], ["Ga", 0.4986, 0.332, 0.5526], ["Ga", 0.6666, 0.6656, 0.553], ["Ga", 0.8326, 0.9994, 0.552], ["Ga", 0.667, 0.1661, 0.5516], ["Ga", 0.8354, 0.5001, 0.553], ["Ga", 0.9991, 0.8327, 0.5523], ["Ga", 0.0008, 0.3332, 0.5536], ["N", 0.0, 0.5, 0.5387], ["N", 0.1667, 0.8333, 0.5387], ["N", 0.0, 0.0, 0.5387], ["N", 0.1667, 0.3333, 0.5387], ["N", 0.3333, 0.6667, 0.5387], ["N", 0.3333, 0.1667, 0.5387], ["N", 0.5, 0.5, 0.5387], ["N", 0.6667, 0.8333, 0.5387], ["N", 0.5, 0.0, 0.5387], ["N", 0.6667, 0.3333, 0.5387], ["N", 0.8333, 0.6667, 0.5387], ["N", 0.8333, 0.1667, 0.5387], ["Ga", 0.0, 0.5, 0.4963], ["Ga", 0.1667, 0.8333, 0.4963], ["Ga", 0.0, 0.0, 0.4963], ["Ga", 0.1667, 0.3333, 0.4963], ["Ga", 0.3333, 0.6667, 0.4963], ["Ga", 0.3333, 0.1667, 0.4963], ["Ga", 0.5, 0.5, 0.4963], ["Ga", 0.6667, 0.8333, 0.4963], ["Ga", 0.5, 0.0, 0.4963], ["Ga", 0.6667, 0.3333, 0.4963], ["Ga", 0.8333, 0.6667, 0.4963], ["Ga", 0.8333, 0.1667, 0.4963], ["N", 0.1667, 0.6667, 0.4824], ["N", 0.3333, 1.0, 0.4824], ["N", 0.1667, 0.1667, 0.4824], ["N", 0.3333, 0.5, 0.4824], ["N", 0.5, 0.8333, 0.4824], ["N", 0.5, 0.3333, 0.4824], ["N", 0.6667, 0.6667, 0.4824], ["N", 0.8333, 1.0, 0.4824], ["N", 0.6667, 0.1667, 0.4824], ["N", 0.8333, 0.5, 0.4824], ["N", 0.0, 0.8333, 0.4824], ["N", 1.0, 0.3333, 0.4824], ["Ga", 0.1667, 0.6667, 0.4399], ["Ga", 0.3333, 1.0, 0.4399], ["Ga", 0.1667, 0.1667, 0.4399], ["Ga", 0.3333, 0.5, 0.4399], ["Ga", 0.5, 0.8333, 0.4399], ["Ga", 0.5, 0.3333, 0.4399], ["Ga", 0.6667, 0.6667, 0.4399], ["Ga", 0.8333, 1.0, 0.4399], ["Ga", 0.6667, 0.1667, 0.4399], ["Ga", 0.8333, 0.5, 0.4399], ["Ga", 0.0, 0.8333, 0.4399], ["Ga", 1.0, 0.3333, 0.4399], ["N", 0.0, 0.5, 0.426], ["N", 0.1667, 0.8333, 0.426], ["N", 0.0, 0.0, 0.426], ["N", 0.1667, 0.3333, 0.426], ["N", 0.3333, 0.6667, 0.426], ["N", 0.3333, 0.1667, 0.426], ["N", 0.5, 0.5, 0.426], ["N", 0.6667, 0.8333, 0.426], ["N", 0.5, 0.0, 0.426], ["N", 0.6667, 0.3333, 0.426], ["N", 0.8333, 0.6667, 0.426], ["N", 0.8333, 0.1667, 0.426], ["Ga", 0.0, 0.5, 0.3835], ["Ga", 0.1667, 0.8333, 0.3835], ["Ga", 0.0, 0.0, 0.3835], ["Ga", 0.1667, 0.3333, 0.3835], ["Ga", 0.3333, 0.6667, 0.3835], ["Ga", 0.3333, 0.1667, 0.3835], ["Ga", 0.5, 0.5, 0.3835], ["Ga", 0.6667, 0.8333, 0.3835], ["Ga", 0.5, 0.0, 0.3835], ["Ga", 0.6667, 0.3333, 0.3835], ["Ga", 0.8333, 0.6667, 0.3835], ["Ga", 0.8333, 0.1667, 0.3835], ["N", 0.1667, 0.6667, 0.3696], ["N", 0.3333, 1.0, 0.3696], ["N", 0.1667, 0.1667, 0.3696], ["N", 0.3333, 0.5, 0.3696], ["N", 0.5, 0.8333, 0.3696], ["N", 0.5, 0.3333, 0.3696], ["N", 0.6667, 0.6667, 0.3696], ["N", 0.8333, 1.0, 0.3696], ["N", 0.6667, 0.1667, 0.3696], ["N", 0.8333, 0.5, 0.3696], ["N", 0.0, 0.8333, 0.3696], ["N", 1.0, 0.3333, 0.3696], ["H", 0.3333, 1.0, 0.3475], ["H", 0.1667, 0.1667, 0.3475], ["H", 0.3333, 0.5, 0.3475], ["H", 0.5, 0.8333, 0.3475], ["H", 0.6667, 0.6667, 0.3475], ["H", 0.6667, 0.1667, 0.3475], ["H", 0.8333, 0.5, 0.3475], ["H", 0.0, 0.8333, 0.3475], ["H", 1.0, 0.3333, 0.3475], ["Ga", 0.0001, 0.5033, 0.007], ["Ga", 0.1691, 0.8407, 0.9991], ["Ga", 1.0, 0.0068, 0.0032], ["Ga", 0.1686, 0.3413, 0.9986], ["Ga", 0.3376, 0.6717, 0.9981], ["Ga", 0.3294, 0.1721, 0.0026], ["Ga", 0.4969, 0.5002, 0.9936], ["Ga", 0.6668, 0.8368, 0.9982], ["Ga", 0.5024, 0.0102, 0.0002], ["Ga", 0.666, 0.3385, 0.0029], ["Ga", 0.8369, 0.6782, 0.0038], ["Ga", 0.8307, 0.1659, 0.0008], ["N", 0.169, 0.6716, 0.0127], ["N", 0.3336, 0.0051, 0.0146], ["N", 0.1642, 0.1743, 0.0155], ["N", 0.337, 0.5048, 0.0124], ["N", 0.501, 0.8407, 0.0124], ["N", 0.4983, 0.3391, 0.0136], ["N", 0.6613, 0.6654, 0.0133], ["N", 0.8311, 0.0017, 0.0152], ["N", 0.6678, 0.1731, 0.0153], ["N", 0.8359, 0.508, 0.0154], ["N", 0.0055, 0.841, 0.015], ["N", 0.9994, 0.3359, 0.0138], ["Ga", 0.1695, 0.6693, 0.0565], ["Ga", 0.3339, 0.0008, 0.0565], ["Ga", 0.1664, 0.1679, 0.0571], ["Ga", 0.335, 0.5004, 0.055], ["Ga", 0.5008, 0.8346, 0.0554], ["Ga", 0.4993, 0.3354, 0.0561], ["Ga", 0.6635, 0.6656, 0.0556], ["Ga", 0.8321, 0.9993, 0.0568], ["Ga", 0.6665, 0.1668, 0.0569], ["Ga", 0.8327, 0.5008, 0.058], ["Ga", 0.0016, 0.8347, 0.0571], ["Ga", 0.0003, 0.3316, 0.0569], ["N", 0.0, 0.5, 0.0703], ["N", 0.1667, 0.8333, 0.0703], ["N", 0.0, 0.0, 0.0703], ["N", 0.1667, 0.3333, 0.0703], ["N", 0.3333, 0.6667, 0.0703], ["N", 0.3333, 0.1667, 0.0703], ["N", 0.5, 0.5, 0.0703], ["N", 0.6667, 0.8333, 0.0703], ["N", 0.5, 0.0, 0.0703], ["N", 0.6667, 0.3333, 0.0703], ["N", 0.8333, 0.6667, 0.0703], ["N", 0.8333, 0.1667, 0.0703], ["Ga", 0.0, 0.5, 0.1127], ["Ga", 0.1667, 0.8333, 0.1127], ["Ga", 0.0, 0.0, 0.1127], ["Ga", 0.1667, 0.3333, 0.1127], ["Ga", 0.3333, 0.6667, 0.1127], ["Ga", 0.3333, 0.1667, 0.1127], ["Ga", 0.5, 0.5, 0.1127], ["Ga", 0.6667, 0.8333, 0.1127], ["Ga", 0.5, 0.0, 0.1127], ["Ga", 0.6667, 0.3333, 0.1127], ["Ga", 0.8333, 0.6667, 0.1127], ["Ga", 0.8333, 0.1667, 0.1127], ["N", 0.1667, 0.6667, 0.1266], ["N", 0.3333, 1.0, 0.1266], ["N", 0.1667, 0.1667, 0.1266], ["N", 0.3333, 0.5, 0.1266], ["N", 0.5, 0.8333, 0.1266], ["N", 0.5, 0.3333, 0.1266], ["N", 0.6667, 0.6667, 0.1266], ["N", 0.8333, 1.0, 0.1266], ["N", 0.6667, 0.1667, 0.1266], ["N", 0.8333, 0.5, 0.1266], ["N", 0.0, 0.8333, 0.1266], ["N", 1.0, 0.3333, 0.1266], ["Ga", 0.1667, 0.6667, 0.1691], ["Ga", 0.3333, 1.0, 0.1691], ["Ga", 0.1667, 0.1667, 0.1691], ["Ga", 0.3333, 0.5, 0.1691], ["Ga", 0.5, 0.8333, 0.1691], ["Ga", 0.5, 0.3333, 0.1691], ["Ga", 0.6667, 0.6667, 0.1691], ["Ga", 0.8333, 1.0, 0.1691], ["Ga", 0.6667, 0.1667, 0.1691], ["Ga", 0.8333, 0.5, 0.1691], ["Ga", 0.0, 0.8333, 0.1691], ["Ga", 1.0, 0.3333, 0.1691], ["N", 0.0, 0.5, 0.183], ["N", 0.1667, 0.8333, 0.183], ["N", 0.0, 0.0, 0.183], ["N", 0.1667, 0.3333, 0.183], ["N", 0.3333, 0.6667, 0.183], ["N", 0.3333, 0.1667, 0.183], ["N", 0.5, 0.5, 0.183], ["N", 0.6667, 0.8333, 0.183], ["N", 0.5, 0.0, 0.183], ["N", 0.6667, 0.3333, 0.183], ["N", 0.8333, 0.6667, 0.183], ["N", 0.8333, 0.1667, 0.183], ["Ga", 0.0, 0.5, 0.2255], ["Ga", 0.1667, 0.8333, 0.2255], ["Ga", 0.0, 0.0, 0.2255], ["Ga", 0.1667, 0.3333, 0.2255], ["Ga", 0.3333, 0.6667, 0.2255], ["Ga", 0.3333, 0.1667, 0.2255], ["Ga", 0.5, 0.5, 0.2255], ["Ga", 0.6667, 0.8333, 0.2255], ["Ga", 0.5, 0.0, 0.2255], ["Ga", 0.6667, 0.3333, 0.2255], ["Ga", 0.8333, 0.6667, 0.2255], ["Ga", 0.8333, 0.1667, 0.2255], ["N", 0.1667, 0.6667, 0.2394], ["N", 0.3333, 1.0, 0.2394], ["N", 0.1667, 0.1667, 0.2394], ["N", 0.3333, 0.5, 0.2394], ["N", 0.5, 0.8333, 0.2394], ["N", 0.5, 0.3333, 0.2394], ["N", 0.6667, 0.6667, 0.2394], ["N", 0.8333, 1.0, 0.2394], ["N", 0.6667, 0.1667, 0.2394], ["N", 0.8333, 0.5, 0.2394], ["N", 0.0, 0.8333, 0.2394], ["N", 1.0, 0.3333, 0.2394], ["H", 0.3333, 1.0, 0.2615], ["H", 0.1667, 0.1667, 0.2615], ["H", 0.3333, 0.5, 0.2615], ["H", 0.5, 0.8333, 0.2615], ["H", 0.6667, 0.6667, 0.2615], ["H", 0.6667, 0.1667, 0.2615], ["H", 0.8333, 0.5, 0.2615], ["H", 0.0, 0.8333, 0.2615], ["H", 1.0, 0.3333, 0.2615], ["O", 0.7196, 0.5287, 0.9122], ["O", 0.065, 0.5073, 0.6506], ["Al", 0.7069, 0.5371, 0.9508], ["O", 0.9329, 0.0812, 0.6942], ["Zr", 0.3217, 0.551, 0.7296], ["N", 0.522, 0.5019, 0.951], ["O", 0.9684, 0.4302, 0.7942], ["Al", 0.3457, 0.8713, 0.8281], ["O", 0.8779, 0.7396, 0.8636], ["O", 0.2586, 0.5573, 0.7793], ["Zr", 0.6173, 0.8331, 0.79], ["O", 0.2384, 0.1561, 0.7901], ["O", 0.3294, 0.7124, 0.8481], ["Zr", 0.24, 0.7528, 0.8867], ["Zr", 0.0324, 0.0161, 0.7728], ["Al", 0.6488, 0.155, 0.6615], ["O", 0.6169, 0.4333, 0.6986], ["O", 0.3696, 0.0427, 0.818], ["O", 0.5588, 0.3102, 0.8558], ["Al", 0.5292, 0.8172, 0.8621], ["O", 0.9756, 0.0183, 0.6453], ["Al", 0.8446, 0.8734, 0.876], ["O", 0.5894, 0.7729, 0.8294], ["O", 0.4485, 0.7521, 0.8975], ["O", 0.0567, 0.9245, 0.812], ["O", 0.8568, 0.6437, 0.6504], ["O", 0.4457, 0.8724, 0.7952], ["Zr", 0.1728, 0.5497, 0.8219], ["O", 0.4854, 0.2196, 0.7437], ["O", 0.7896, 0.5081, 0.7523], ["O", 0.8706, 0.8256, 0.9119], ["O", 0.9974, 0.009, 0.9624], ["O", 0.6434, 0.296, 0.794], ["O", 0.7775, 0.1189, 0.6477], ["Al", 0.9519, 0.5081, 0.7606], ["O", 0.9831, 0.8402, 0.753], ["O", 0.6796, 0.3155, 0.6459], ["O", 0.628, 0.6758, 0.7743], ["O", 0.1552, 0.1366, 0.9121], ["O", 0.033, 0.6635, 0.9018], ["Zr", 0.1319, 0.8521, 0.7275], ["O", 0.408, 0.7609, 0.742], ["Al", 0.517, 0.7376, 0.6706], ["Al", 0.8239, 0.9998, 0.6642], ["O", 0.1718, 0.8271, 0.6452], ["O", 0.6955, 0.8387, 0.9597], ["O", 0.1616, 0.3277, 0.9592], ["Al", 0.1412, 0.1694, 0.9478], ["N", 0.0192, 0.5476, 0.8483], ["Zr", 0.6617, 0.517, 0.7846], ["N", 0.3575, 0.3997, 0.7481], ["Al", 0.8502, 0.855, 0.9484], ["O", 0.3259, 0.9467, 0.698], ["Al", 0.0199, 0.765, 0.6672], ["Al", 0.2816, 0.7541, 0.7705], ["O", 0.7071, 0.9089, 0.8753], ["Al", 0.4685, 0.4323, 0.6832], ["Zr", 0.0032, 0.7257, 0.8304], ["Zr", 0.5108, 0.1304, 0.8767], ["O", 0.1991, 0.8519, 0.8539], ["O", 0.1875, 0.739, 0.8051], ["Al", 0.0199, 0.5143, 0.6881], ["O", 0.5047, 0.9658, 0.8534], ["Al", 0.1116, 0.1678, 0.878], ["O", 0.0684, 0.9169, 0.6875], ["Zr", 0.9929, 0.44, 0.8908], ["O", 0.8356, 0.4301, 0.6899], ["Al", 0.2229, 0.066, 0.824], ["Zr", 0.8581, 0.1934, 0.7779], ["Zr", 0.4897, 0.9571, 0.7208], ["Zr", 0.6988, 0.3309, 0.7245], ["Al", 0.24, 0.5022, 0.6681], ["N", 0.1533, 0.4849, 0.7037], ["O", 0.6945, 0.3795, 0.9636], ["O", 0.0183, 0.2692, 0.8798], ["Zr", 0.4886, 0.1064, 0.7807], ["O", 0.2917, 0.167, 0.9629], ["O", 0.4341, 0.4596, 0.8922], ["O", 0.2544, 0.4258, 0.831], ["O", 0.8053, 0.3122, 0.8673], ["Zr", 0.7051, 0.2201, 0.938], ["O", 0.6604, 0.1159, 0.8989], ["Al", 0.7228, 0.4722, 0.6664], ["O", 0.3167, 0.9296, 0.7548], ["O", 0.2004, 0.5495, 0.9029], ["O", 0.4704, 0.4166, 0.8071], ["N", 0.797, 0.1721, 0.8202], ["O", 0.5664, 0.884, 0.6925], ["O", 0.6289, 0.0707, 0.7576], ["O", 0.8245, 0.9841, 0.7788], ["O", 0.6804, 0.8301, 0.6499], ["O", 0.3609, 0.6672, 0.6478], ["O", 0.5594, 0.4773, 0.6487], ["O", 0.1976, 0.3372, 0.6512], ["Zr", 0.3815, 0.5893, 0.9243], ["O", 0.5003, 0.2341, 0.9155], ["Al", 0.3158, 0.9804, 0.6611], ["O", 0.0547, 0.2268, 0.7757], ["Zr", 0.1197, 0.1207, 0.6811], ["N", 0.2552, 0.1833, 0.8544], ["O", 0.8818, 0.3843, 0.9255], ["O", 0.9569, 0.0362, 0.8617], ["O", 0.8463, 0.6955, 0.9628], ["O", 0.0476, 0.684, 0.6966], ["Zr", 0.4142, 0.3756, 0.8501], ["Al", 0.337, 0.238, 0.7328], ["Al", 0.5231, 0.4065, 0.916], ["O", 0.6244, 0.1525, 0.6988], ["O", 0.1696, 0.0817, 0.7335], ["O", 0.3447, 0.9585, 0.9012], ["O", 0.3483, 0.6636, 0.9589], ["O", 0.1071, 0.6656, 0.7513], ["N", 0.8168, 0.5731, 0.8127], ["N", 0.4312, 0.5713, 0.6904], ["Al", 0.8804, 0.6742, 0.8992], ["O", 0.4843, 0.0246, 0.6462], ["O", 0.1967, 0.8664, 0.96], ["Zr", 0.8086, 0.3817, 0.8265], ["O", 0.2796, 0.1096, 0.6481], ["Zr", 0.3346, 0.0347, 0.9403], ["Zr", 0.8157, 0.1254, 0.8625], ["Zr", 0.2711, 0.3612, 0.7873], ["O", 0.7993, 0.1534, 0.9623], ["O", 0.5057, 0.0652, 0.9614], ["O", 0.8712, 0.3342, 0.744], ["O", 0.3277, 0.2683, 0.695]]}, "structure_after_r2scan": {"lattice_angstrom": [[9.567, 5.524, 0.0], [-9.567, 5.524, 0.0], [0.0, 0.0, 46.07]], "sites_fractional": [["Ga", 0.0074, 0.4969, 0.6122], ["Ga", 0.1661, 0.8275, 0.6051], ["Ga", 0.9994, 0.0015, 0.607], ["Ga", 0.1695, 0.3299, 0.6116], ["Ga", 0.3361, 0.6655, 0.6083], ["Ga", 0.326, 0.159, 0.6096], ["Ga", 0.5041, 0.4928, 0.6108], ["Ga", 0.6685, 0.83, 0.609], ["Ga", 0.4973, 0.9981, 0.6062], ["Ga", 0.6651, 0.3283, 0.6061], ["Ga", 0.8339, 0.6617, 0.6089], ["Ga", 0.8296, 0.1612, 0.608], ["N", 0.1679, 0.6607, 0.5943], ["N", 0.3309, 0.9967, 0.5933], ["N", 0.1666, 0.1667, 0.5945], ["N", 0.3379, 0.4969, 0.5962], ["N", 0.5029, 0.8327, 0.5951], ["N", 0.4953, 0.3247, 0.5949], ["N", 0.6678, 0.6626, 0.5958], ["N", 0.8294, 0.9959, 0.5939], ["N", 0.666, 0.1628, 0.5934], ["N", 0.8384, 0.497, 0.5957], ["N", 0.9974, 0.8308, 0.5951], ["N", 0.0003, 0.328, 0.5967], ["Ga", 0.1665, 0.6647, 0.5524], ["Ga", 0.3333, 0.0008, 0.5518], ["Ga", 0.1673, 0.1679, 0.5527], ["Ga", 0.3339, 0.4988, 0.5536], ["Ga", 0.5005, 0.833, 0.5526], ["Ga", 0.4984, 0.3321, 0.5528], ["Ga", 0.6665, 0.6658, 0.5531], ["Ga", 0.8323, 0.9995, 0.5522], ["Ga", 0.667, 0.1662, 0.5517], ["Ga", 0.8354, 0.5001, 0.5531], ["Ga", 0.9989, 0.8331, 0.5524], ["Ga", 0.0008, 0.3331, 0.5538], ["N", 0.0, 0.5, 0.5387], ["N", 0.1667, 0.8333, 0.5387], ["N", 0.0, 0.0, 0.5387], ["N", 0.1667, 0.3333, 0.5387], ["N", 0.3333, 0.6667, 0.5387], ["N", 0.3333, 0.1667, 0.5387], ["N", 0.5, 0.5, 0.5387], ["N", 0.6667, 0.8333, 0.5387], ["N", 0.5, 0.0, 0.5387], ["N", 0.6667, 0.3333, 0.5387], ["N", 0.8333, 0.6667, 0.5387], ["N", 0.8333, 0.1667, 0.5387], ["Ga", 0.0, 0.5, 0.4963], ["Ga", 0.1667, 0.8333, 0.4963], ["Ga", 0.0, 0.0, 0.4963], ["Ga", 0.1667, 0.3333, 0.4963], ["Ga", 0.3333, 0.6667, 0.4963], ["Ga", 0.3333, 0.1667, 0.4963], ["Ga", 0.5, 0.5, 0.4963], ["Ga", 0.6667, 0.8333, 0.4963], ["Ga", 0.5, 0.0, 0.4963], ["Ga", 0.6667, 0.3333, 0.4963], ["Ga", 0.8333, 0.6667, 0.4963], ["Ga", 0.8333, 0.1667, 0.4963], ["N", 0.1667, 0.6667, 0.4824], ["N", 0.3333, 1.0, 0.4824], ["N", 0.1667, 0.1667, 0.4824], ["N", 0.3333, 0.5, 0.4824], ["N", 0.5, 0.8333, 0.4824], ["N", 0.5, 0.3333, 0.4824], ["N", 0.6667, 0.6667, 0.4824], ["N", 0.8333, 1.0, 0.4824], ["N", 0.6667, 0.1667, 0.4824], ["N", 0.8333, 0.5, 0.4824], ["N", 0.0, 0.8333, 0.4824], ["N", 1.0, 0.3333, 0.4824], ["Ga", 0.1667, 0.6667, 0.4399], ["Ga", 0.3333, 1.0, 0.4399], ["Ga", 0.1667, 0.1667, 0.4399], ["Ga", 0.3333, 0.5, 0.4399], ["Ga", 0.5, 0.8333, 0.4399], ["Ga", 0.5, 0.3333, 0.4399], ["Ga", 0.6667, 0.6667, 0.4399], ["Ga", 0.8333, 1.0, 0.4399], ["Ga", 0.6667, 0.1667, 0.4399], ["Ga", 0.8333, 0.5, 0.4399], ["Ga", 0.0, 0.8333, 0.4399], ["Ga", 1.0, 0.3333, 0.4399], ["N", 0.0, 0.5, 0.426], ["N", 0.1667, 0.8333, 0.426], ["N", 0.0, 0.0, 0.426], ["N", 0.1667, 0.3333, 0.426], ["N", 0.3333, 0.6667, 0.426], ["N", 0.3333, 0.1667, 0.426], ["N", 0.5, 0.5, 0.426], ["N", 0.6667, 0.8333, 0.426], ["N", 0.5, 0.0, 0.426], ["N", 0.6667, 0.3333, 0.426], ["N", 0.8333, 0.6667, 0.426], ["N", 0.8333, 0.1667, 0.426], ["Ga", 0.0, 0.5, 0.3835], ["Ga", 0.1667, 0.8333, 0.3835], ["Ga", 0.0, 0.0, 0.3835], ["Ga", 0.1667, 0.3333, 0.3835], ["Ga", 0.3333, 0.6667, 0.3835], ["Ga", 0.3333, 0.1667, 0.3835], ["Ga", 0.5, 0.5, 0.3835], ["Ga", 0.6667, 0.8333, 0.3835], ["Ga", 0.5, 0.0, 0.3835], ["Ga", 0.6667, 0.3333, 0.3835], ["Ga", 0.8333, 0.6667, 0.3835], ["Ga", 0.8333, 0.1667, 0.3835], ["N", 0.1667, 0.6667, 0.3696], ["N", 0.3333, 1.0, 0.3696], ["N", 0.1667, 0.1667, 0.3696], ["N", 0.3333, 0.5, 0.3696], ["N", 0.5, 0.8333, 0.3696], ["N", 0.5, 0.3333, 0.3696], ["N", 0.6667, 0.6667, 0.3696], ["N", 0.8333, 1.0, 0.3696], ["N", 0.6667, 0.1667, 0.3696], ["N", 0.8333, 0.5, 0.3696], ["N", 0.0, 0.8333, 0.3696], ["N", 1.0, 0.3333, 0.3696], ["H", 0.3333, 1.0, 0.3475], ["H", 0.1667, 0.1667, 0.3475], ["H", 0.3333, 0.5, 0.3475], ["H", 0.5, 0.8333, 0.3475], ["H", 0.6667, 0.6667, 0.3475], ["H", 0.6667, 0.1667, 0.3475], ["H", 0.8333, 0.5, 0.3475], ["H", 0.0, 0.8333, 0.3475], ["H", 1.0, 0.3333, 0.3475], ["Ga", 0.9997, 0.5026, 0.0067], ["Ga", 0.1691, 0.8384, 0.9989], ["Ga", 0.9993, 0.0051, 0.0024], ["Ga", 0.1682, 0.34, 0.9985], ["Ga", 0.3365, 0.6691, 0.9975], ["Ga", 0.3277, 0.1706, 0.0015], ["Ga", 0.4961, 0.4986, 0.9934], ["Ga", 0.666, 0.8353, 0.9986], ["Ga", 0.5025, 0.0085, 0.0008], ["Ga", 0.6653, 0.3372, 0.0028], ["Ga", 0.8357, 0.6764, 0.0031], ["Ga", 0.8324, 0.1659, 0.0009], ["N", 0.1691, 0.6703, 0.0129], ["N", 0.3333, 0.0047, 0.0144], ["N", 0.1636, 0.1722, 0.0151], ["N", 0.3366, 0.5036, 0.0124], ["N", 0.4997, 0.8383, 0.0125], ["N", 0.4966, 0.3362, 0.0135], ["N", 0.6612, 0.6645, 0.0134], ["N", 0.8315, 0.0009, 0.0152], ["N", 0.6688, 0.1724, 0.0153], ["N", 0.8356, 0.5075, 0.0153], ["N", 0.005, 0.8395, 0.0146], ["N", 0.0003, 0.3361, 0.014], ["Ga", 0.1695, 0.6692, 0.0563], ["Ga", 0.3337, 0.0011, 0.0563], ["Ga", 0.1663, 0.1677, 0.0568], ["Ga", 0.3351, 0.5004, 0.0548], ["Ga", 0.5004, 0.8339, 0.0554], ["Ga", 0.4986, 0.3348, 0.0558], ["Ga", 0.6636, 0.6654, 0.0555], ["Ga", 0.8323, 0.9993, 0.0567], ["Ga", 0.6667, 0.1668, 0.0569], ["Ga", 0.8326, 0.501, 0.0577], ["Ga", 0.0014, 0.8346, 0.0567], ["Ga", 0.0006, 0.3319, 0.0568], ["N", 0.0, 0.5, 0.0703], ["N", 0.1667, 0.8333, 0.0703], ["N", 0.0, 0.0, 0.0703], ["N", 0.1667, 0.3333, 0.0703], ["N", 0.3333, 0.6667, 0.0703], ["N", 0.3333, 0.1667, 0.0703], ["N", 0.5, 0.5, 0.0703], ["N", 0.6667, 0.8333, 0.0703], ["N", 0.5, 0.0, 0.0703], ["N", 0.6667, 0.3333, 0.0703], ["N", 0.8333, 0.6667, 0.0703], ["N", 0.8333, 0.1667, 0.0703], ["Ga", 0.0, 0.5, 0.1127], ["Ga", 0.1667, 0.8333, 0.1127], ["Ga", 0.0, 0.0, 0.1127], ["Ga", 0.1667, 0.3333, 0.1127], ["Ga", 0.3333, 0.6667, 0.1127], ["Ga", 0.3333, 0.1667, 0.1127], ["Ga", 0.5, 0.5, 0.1127], ["Ga", 0.6667, 0.8333, 0.1127], ["Ga", 0.5, 0.0, 0.1127], ["Ga", 0.6667, 0.3333, 0.1127], ["Ga", 0.8333, 0.6667, 0.1127], ["Ga", 0.8333, 0.1667, 0.1127], ["N", 0.1667, 0.6667, 0.1266], ["N", 0.3333, 1.0, 0.1266], ["N", 0.1667, 0.1667, 0.1266], ["N", 0.3333, 0.5, 0.1266], ["N", 0.5, 0.8333, 0.1266], ["N", 0.5, 0.3333, 0.1266], ["N", 0.6667, 0.6667, 0.1266], ["N", 0.8333, 1.0, 0.1266], ["N", 0.6667, 0.1667, 0.1266], ["N", 0.8333, 0.5, 0.1266], ["N", 0.0, 0.8333, 0.1266], ["N", 1.0, 0.3333, 0.1266], ["Ga", 0.1667, 0.6667, 0.1691], ["Ga", 0.3333, 1.0, 0.1691], ["Ga", 0.1667, 0.1667, 0.1691], ["Ga", 0.3333, 0.5, 0.1691], ["Ga", 0.5, 0.8333, 0.1691], ["Ga", 0.5, 0.3333, 0.1691], ["Ga", 0.6667, 0.6667, 0.1691], ["Ga", 0.8333, 1.0, 0.1691], ["Ga", 0.6667, 0.1667, 0.1691], ["Ga", 0.8333, 0.5, 0.1691], ["Ga", 0.0, 0.8333, 0.1691], ["Ga", 1.0, 0.3333, 0.1691], ["N", 0.0, 0.5, 0.183], ["N", 0.1667, 0.8333, 0.183], ["N", 0.0, 0.0, 0.183], ["N", 0.1667, 0.3333, 0.183], ["N", 0.3333, 0.6667, 0.183], ["N", 0.3333, 0.1667, 0.183], ["N", 0.5, 0.5, 0.183], ["N", 0.6667, 0.8333, 0.183], ["N", 0.5, 0.0, 0.183], ["N", 0.6667, 0.3333, 0.183], ["N", 0.8333, 0.6667, 0.183], ["N", 0.8333, 0.1667, 0.183], ["Ga", 0.0, 0.5, 0.2255], ["Ga", 0.1667, 0.8333, 0.2255], ["Ga", 0.0, 0.0, 0.2255], ["Ga", 0.1667, 0.3333, 0.2255], ["Ga", 0.3333, 0.6667, 0.2255], ["Ga", 0.3333, 0.1667, 0.2255], ["Ga", 0.5, 0.5, 0.2255], ["Ga", 0.6667, 0.8333, 0.2255], ["Ga", 0.5, 0.0, 0.2255], ["Ga", 0.6667, 0.3333, 0.2255], ["Ga", 0.8333, 0.6667, 0.2255], ["Ga", 0.8333, 0.1667, 0.2255], ["N", 0.1667, 0.6667, 0.2394], ["N", 0.3333, 1.0, 0.2394], ["N", 0.1667, 0.1667, 0.2394], ["N", 0.3333, 0.5, 0.2394], ["N", 0.5, 0.8333, 0.2394], ["N", 0.5, 0.3333, 0.2394], ["N", 0.6667, 0.6667, 0.2394], ["N", 0.8333, 1.0, 0.2394], ["N", 0.6667, 0.1667, 0.2394], ["N", 0.8333, 0.5, 0.2394], ["N", 0.0, 0.8333, 0.2394], ["N", 1.0, 0.3333, 0.2394], ["H", 0.3333, 1.0, 0.2615], ["H", 0.1667, 0.1667, 0.2615], ["H", 0.3333, 0.5, 0.2615], ["H", 0.5, 0.8333, 0.2615], ["H", 0.6667, 0.6667, 0.2615], ["H", 0.6667, 0.1667, 0.2615], ["H", 0.8333, 0.5, 0.2615], ["H", 0.0, 0.8333, 0.2615], ["H", 1.0, 0.3333, 0.2615], ["O", 0.7071, 0.5259, 0.9113], ["O", 0.062, 0.5077, 0.6504], ["Al", 0.7032, 0.5299, 0.9501], ["O", 0.9303, 0.0837, 0.6945], ["Zr", 0.3201, 0.5565, 0.7303], ["N", 0.5191, 0.494, 0.952], ["O", 0.9569, 0.4332, 0.7929], ["Al", 0.3275, 0.8762, 0.8279], ["O", 0.8579, 0.7355, 0.8625], ["O", 0.2491, 0.5653, 0.7788], ["Zr", 0.5941, 0.8298, 0.7854], ["O", 0.2274, 0.1542, 0.7868], ["O", 0.3125, 0.7186, 0.8471], ["Zr", 0.2236, 0.7556, 0.886], ["Zr", 0.0165, 0.0143, 0.7705], ["Al", 0.6456, 0.1565, 0.6616], ["O", 0.6144, 0.4372, 0.6984], ["O", 0.3496, 0.0447, 0.8175], ["O", 0.5306, 0.3085, 0.8577], ["Al", 0.5075, 0.8134, 0.8593], ["O", 0.9748, 0.0252, 0.6452], ["Al", 0.8239, 0.8675, 0.8755], ["O", 0.5656, 0.7747, 0.8254], ["O", 0.4286, 0.7461, 0.8957], ["O", 0.0388, 0.9268, 0.8103], ["O", 0.8539, 0.6436, 0.6499], ["O", 0.4287, 0.8821, 0.7951], ["Zr", 0.1543, 0.5517, 0.82], ["O", 0.4752, 0.2199, 0.7432], ["O", 0.7775, 0.5067, 0.7519], ["O", 0.855, 0.8223, 0.9111], ["O", 0.9945, 0.004, 0.9616], ["O", 0.6248, 0.2957, 0.7941], ["O", 0.7754, 0.1215, 0.6479], ["Al", 0.9414, 0.5096, 0.7595], ["O", 0.9727, 0.8406, 0.7507], ["O", 0.6757, 0.3162, 0.6458], ["O", 0.609, 0.67, 0.7722], ["O", 0.1376, 0.147, 0.91], ["O", 0.0178, 0.6637, 0.9007], ["Zr", 0.1234, 0.8514, 0.7263], ["O", 0.4156, 0.7693, 0.7449], ["Al", 0.5155, 0.7399, 0.6712], ["Al", 0.8233, 0.0035, 0.6644], ["O", 0.1702, 0.8279, 0.645], ["O", 0.6927, 0.8397, 0.9602], ["O", 0.1605, 0.3237, 0.9595], ["Al", 0.1357, 0.1658, 0.9464], ["N", 0.9947, 0.5417, 0.847], ["Zr", 0.6429, 0.5128, 0.7837], ["N", 0.3445, 0.3994, 0.7486], ["Al", 0.8437, 0.8515, 0.9479], ["O", 0.3198, 0.9462, 0.6974], ["Al", 0.0171, 0.7645, 0.6665], ["Al", 0.2708, 0.7573, 0.7705], ["O", 0.6835, 0.8963, 0.8727], ["Al", 0.466, 0.4357, 0.6832], ["Zr", 0.9832, 0.7268, 0.8288], ["Zr", 0.5195, 0.1414, 0.8775], ["O", 0.1799, 0.8512, 0.8539], ["O", 0.1701, 0.7427, 0.8044], ["Al", 0.0159, 0.5132, 0.6879], ["O", 0.4959, 0.9731, 0.8527], ["Al", 0.0891, 0.1697, 0.876], ["O", 0.061, 0.915, 0.6865], ["Zr", 0.9738, 0.4382, 0.8883], ["O", 0.8312, 0.43, 0.6897], ["Al", 0.2048, 0.0701, 0.8217], ["Zr", 0.8448, 0.19, 0.7763], ["Zr", 0.4835, 0.9604, 0.7208], ["Zr", 0.6899, 0.3317, 0.7242], ["Al", 0.2407, 0.505, 0.6688], ["N", 0.1534, 0.4913, 0.7039], ["O", 0.6971, 0.3768, 0.9639], ["O", 0.9944, 0.2684, 0.8766], ["Zr", 0.4719, 0.1044, 0.7807], ["O", 0.2839, 0.1562, 0.9616], ["O", 0.4154, 0.4539, 0.8938], ["O", 0.2406, 0.437, 0.83], ["O", 0.7643, 0.2958, 0.8657], ["Zr", 0.7073, 0.2156, 0.9386], ["O", 0.6578, 0.1076, 0.9006], ["Al", 0.7199, 0.4733, 0.6664], ["O", 0.3063, 0.929, 0.7532], ["O", 0.1783, 0.5449, 0.902], ["O", 0.454, 0.4166, 0.8077], ["N", 0.789, 0.1747, 0.8186], ["O", 0.5597, 0.884, 0.6931], ["O", 0.6165, 0.0721, 0.7574], ["O", 0.8071, 0.9807, 0.7753], ["O", 0.6792, 0.8339, 0.6503], ["O", 0.3608, 0.6683, 0.6478], ["O", 0.5567, 0.4797, 0.6486], ["O", 0.1976, 0.3407, 0.6513], ["Zr", 0.3596, 0.5827, 0.922], ["O", 0.4975, 0.233, 0.9165], ["Al", 0.3139, 0.9812, 0.6608], ["O", 0.0419, 0.2244, 0.7753], ["Zr", 0.118, 0.1222, 0.6818], ["N", 0.226, 0.1916, 0.8503], ["O", 0.867, 0.3858, 0.9234], ["O", 0.9345, 0.0311, 0.8617], ["O", 0.8406, 0.692, 0.9622], ["O", 0.0421, 0.6829, 0.6959], ["Zr", 0.3947, 0.3771, 0.8503], ["Al", 0.3275, 0.239, 0.733], ["Al", 0.5115, 0.4031, 0.9164], ["O", 0.6168, 0.1527, 0.6986], ["O", 0.1592, 0.0838, 0.731], ["O", 0.3397, 0.9604, 0.9006], ["O", 0.3392, 0.6559, 0.9584], ["O", 0.098, 0.6672, 0.7505], ["N", 0.7999, 0.5738, 0.8116], ["N", 0.4295, 0.5743, 0.6911], ["Al", 0.8646, 0.672, 0.8979], ["O", 0.4825, 0.0255, 0.646], ["O", 0.2004, 0.86, 0.96], ["Zr", 0.7946, 0.3804, 0.8249], ["O", 0.2782, 0.1107, 0.6482], ["Zr", 0.3398, 0.029, 0.9407], ["Zr", 0.7926, 0.1155, 0.8607], ["Zr", 0.2564, 0.3588, 0.7877], ["O", 0.8152, 0.1621, 0.9622], ["O", 0.5108, 0.0614, 0.9619], ["O", 0.8619, 0.3354, 0.7431], ["O", 0.3263, 0.2724, 0.6951]]}, "definitions": "The barrier for holes is the channel's valence edge less the insulator's, and that for electrons is the insulator's conduction edge less the channel's. By our own rule, the glass's valence edge passes over one filled level for every 20 anions, which in oxides usually puts it 0.2 to 0.7 eV under the highest, and with nitrogen can put it further. Its conduction edge passes over up to as many empty levels that are spread over fewer than ten atoms.", "run_times": ["r²SCAN and HSE06 on the channel's crystal (4 atoms): 11 s on 16 vCPUs (Intel Xeon).", "melt, quench and vibrations of the glass with PET-MAD, 6 runs (112 atoms): 887 to 1,583 s each on 4 vCPUs (AMD EPYC, Intel Xeon).", "r²SCAN relaxation of the glass in the DFT code, 6 runs (112 atoms): 114 to 957 s each on 16 vCPUs (AMD EPYC).", "levels of the glass in the DFT code, once with HSE06 and twice with dielectric-dependent PBE0, 6 runs (112 atoms): 192 to 459 s each on 16 vCPUs (AMD EPYC, Intel Xeon).", "melt and quench of the insulator on the channel with PET-MAD, 10 runs (294 atoms): 659 to 1,315 s each on 16 vCPUs (AMD EPYC, Intel Xeon).", "r²SCAN relaxation of the stack in the DFT code, 10 runs (384 atoms): 292 to 704 s each on 16 vCPUs (AMD EPYC)."]}